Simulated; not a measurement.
{"formula": "Cs3Hg2PdF9", "space_group": "P-3m1", "property": "relaxed structure and formation energy", "method": {"name": "r²SCAN", "program": "dft", "known_error": "On oxides and halides in our tests, it missed measured formation enthalpies by 0.07 eV per atom and volumes by 1% on average. Its competing phases and elements may have used any of our builds. Put on one zero, their energies agreed within 0.13 meV per atom in nine of ten, but about one magnetic run in fifty ended in another state."}, "notes": ["A learned potential took the relaxation's first steps, and DFT finished it. No distortion of lower symmetry was looked for, except any that an order of spins or orbitals brings, so the crystal may be unstable against one.", "The values with spin–orbit coupling rest on a further run, with no atom moved and the spins started along c. All the others leave it out.", "The hull is built from a list of measured and predicted phases of these elements, in the same method. Most of those were relaxed by a learned potential and then loosely by DFT, which in a few left the potential's cell as it was.", "In our tests the cohesive energies of 22 transition metals missed by 0.4 eV per atom on average, and a compound carries its elements' errors in proportion.", "A label such as Cs1 counts that element's sites, in the structure's order.", "The formation energy is relative to bcc Cs, solid Hg, fcc Pd (ferromagnetic in r²SCAN, unlike the real metal; the moments lower that metal by about 10 meV per Pd atom) and F₂ molecules.", "Our list of phases has no other structure of this formula, so none was compared.", "Its gap is called direct or indirect in the zone of the magnetic cell, which is twice as large as the crystal's primitive cell and folds its bands.", "r²SCAN can choose the wrong magnetic order, or give one to a crystal that really has none."], "caution": "Some of these results are doubtful; see the notes after them.", "structure": {"cell": {"a": 6.385, "c": 7.826}, "sites": [["Cs", "1a", 0, 0, 0], ["Cs", "2d", "1/3", "2/3", 0.3344], ["Hg", "2d", "1/3", "2/3", 0.826], ["Pd", "1b", 0, 0, 0.5], ["F", "3e", 0.5, 0, 0], ["F", "6i", 0.1615, 0.8385, 0.66]], "relaxed_in": "r²SCAN", "before_relaxation": {"source": "a calculated one from the Alexandria database", "space_group": "P-3m1", "cell": {"a": 6.495, "c": 7.962}, "sites": [["Cs", "1a", 0, 0, 0], ["Cs", "2d", "1/3", "2/3", 0.3347], ["Hg", "2d", "1/3", "2/3", 0.8259], ["Pd", "1b", 0, 0, 0.5], ["F", "3e", 0.5, 0, 0], ["F", "6i", 0.1612, 0.8388, 0.6596]]}}, "values": {"formation_energy_eV_per_atom": -2.176, "energy_above_hull_meV_per_atom": 7, "cohesive_energy_eV_per_atom": 3.17, "band_gap_eV": 1.21, "gap_is_direct": false, "least_direct_gap_eV": 1.46, "density_g_per_cm3": 6.47, "volume_Å3_per_atom": 18.42, "magnetic_order": "antiferromagnetic", "kind_of_order_is_decided_in_this_method": true, "net_moment_μB_per_formula_unit": 0.0, "formation_energy_with_spin_orbit_eV_per_atom": -2.168, "band_gap_with_spin_orbit_eV": 1.15, "dimensions_of_bonding": 3, "is_polar": false, "nearest_neighbours_Å": {"Pd–F": 2.18, "Hg–F": 2.29, "Cs–F": 3.18}, "neighbours": {"Cs1": "12 F (6 at 3.19 and 6 at 3.21 Å) [CsF₁₂ cuboctahedron]", "Cs2": "12 F (3 at 3.18, 6 at 3.19 and 3 at 3.20 Å) [CsF₁₂ cuboctahedron]", "Hg": "6 F (3 at 2.29 and 3 at 2.30 Å) [HgF₆ octahedron]", "Pd": "6 F at 2.18 Å [PdF₆ octahedron]", "F1": "2 Hg at 2.29 Å (180° apart) and 4 Cs (2 at 3.19 and 2 at 3.20 Å)", "F2": "1 Pd at 2.18 Å, 1 Hg at 2.30 Å (Pd–F–Hg 179°) and 4 Cs (1 at 3.18, 2 at 3.19 and 1 at 3.21 Å)"}, "shortest_distances_of_other_pairs_Å": {"Cs–Hg": 3.85, "Cs–Pd": 3.91}, "lowest_mixture_of_other_formulas": [{"formula": "Cs2PdF5", "space_group": "P4/mmm", "share_of_atoms": 0.533, "formation_energy_eV_per_atom": -2.377, "structure_is_from": "Alexandria"}, {"formula": "CsHgF3", "space_group": "Pm-3m", "share_of_atoms": 0.333, "formation_energy_eV_per_atom": -2.203, "structure_is_from": "the Materials Project"}, {"formula": "HgF", "space_group": "I4/mmm", "share_of_atoms": 0.133, "formation_energy_eV_per_atom": -1.358, "structure_is_from": "the Materials Project"}], "energy_above_that_mixture_meV_per_atom": 7}, "notes_on_the_results": {"notes": ["Through its 6 F, Hg shares corners with 3 Hg (Hg–F–Hg 180°) and 3 Pd. Through its 6 F, Pd shares corners with 6 Hg. That count leaves out Cs.", "A non-collinear magnetic order, of which none was calculated, is likely to be lower.", "Without a U, the gap in r²SCAN of a compound with moments on an open d shell can be several times too narrow."]}, "run_times": {"relaxation_and_ground_state": ["The learned potential PET-MAD, first guess at the structure, which DFT may not use (15 atoms): 13 s on 4 vCPUs (AMD EPYC).", "r²SCAN single point, 6 runs: from 8 s (15 atoms, 36 k-points, light settings) to 45 s (30 atoms, 24 k-points, spin-polarised, light settings) on 4 vCPUs (Intel Xeon), summing to 2.4 min.", "r²SCAN single point, 3 runs (30 atoms, spin-polarised): from 6 s (24 k-points, light settings) to 43 s (72 k-points) on 16 vCPUs, summing to 62 s.", "r²SCAN relaxation (15 atoms, 100 k-points, spin-polarised, 5 steps): 7 s on 16 vCPUs (AMD EPYC).", "r²SCAN single point with band energies, 4 runs (30 atoms, spin-polarised): from 24 s (12 k-points, bands at 10 k-points) to 2.0 min (72 k-points, bands at 61 k-points) on 16 vCPUs (Intel Xeon), summing to 3.9 min.", "r²SCAN+SOC single point with band energies (30 atoms, 12 k-points, bands at 10 k-points): 23 s on 16 vCPUs (AMD EPYC).", "Together these used 97 vCPU-minutes."]}}